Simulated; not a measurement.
{"formula": "Ca2AgUS5", "space_group": "Cmc2_1", "property": "magnetic ground state among collinear orders", "method": {"name": "r²SCAN", "program": "dft", "known_error": "On compounds of Ce, Yb and the actinides in our tests, it told rightly whether a magnet has a net moment or is an antiferromagnet in 29 of 41, and gave moments to 30 of 43 that have no magnetic order. Its competing phases and elements may have used any of our builds. Put on one zero, their energies agreed within 0.13 meV per atom in nine of ten, but about one magnetic run in fifty ended in another state."}, "notes": ["The moments are spins alone, and a site's is that within a sphere whose radius is about 0.4 of its atom's shortest bond.", "A label such as S2 counts that element's sites, in the structure's order.", "The values with spin–orbit coupling rest on a further run, with no atom moved and the spins started along c. All the others leave it out. A small change in an actinide's spin doesn't show that the coupling matters little.", "A partly filled 5f shell has several states in r²SCAN, and a calculation can end in one that is up to 0.1 eV per atom above the lowest, with another gap and another ranking of the magnetic orders.", "The moments on uranium are the spins alone, without the orbital moment, which opposes the spin and is usually as large or larger. The real moments on uranium, and their order, may be quite different, or they may vanish.", "r²SCAN puts the filled 5f levels of uranium too high and the empty ones too low, so the real gap may be much wider than r²SCAN's.", "With spin–orbit coupling a gap in r²SCAN is usually too narrow, so it needn't be nearer the real one than the gap without."], "caution": "Some of these results are doubtful; see the notes after them.", "structure": {"cell": {"a": 4.016, "b": 16.84, "c": 12.711}, "sites": [["Ag", "4a", 0, 0.0773, 0], ["Ca", "4a", 0, 0.3936, 0.1209], ["Ca", "4a", 0, 0.4266, 0.7915], ["U", "4a", 0, 0.267, 0.4119], ["S", "4a", 0, 0.004, 0.1701], ["S", "4a", 0, 0.1143, 0.4454], ["S", "4a", 0, 0.2283, 0.0478], ["S", "4a", 0, 0.2515, 0.7762], ["S", "4a", 0, 0.4152, 0.3734]], "relaxed_in": "r²SCAN", "starting_structure": "a calculated one from the Alexandria database"}, "values": {"magnetic_order": "antiferromagnetic", "kind_of_order_is_decided_in_this_method": true, "net_moment_μB_per_formula_unit": 0.0, "site_moments_μB": {"U": [1.19, -1.19], "S2": [0.05, -0.05], "S5": [0.06, -0.06]}, "with_spin_orbit": {"sizes_of_spin_moments_μB": {"U": 1.07}}, "without_it_on_the_same_k_points": {"sizes_of_spin_moments_μB": {"U": 1.19}}, "list_of_orders": [{"order": "the ground state's order (spins opposed in all of the U–U pairs at 4.02 Å, half at 6.69 Å and half at 8.66 Å)", "energy_meV_per_magnetic_atom": -4.5}, {"order": "spins opposed in none of the U–U pairs at 4.02 Å, all at 6.69 Å and all at 8.66 Å", "energy_meV_per_magnetic_atom": -2.0}, {"order": "spins opposed in none of the U–U pairs at 4.02 Å, all at 6.69 Å and none at 8.66 Å", "energy_meV_per_magnetic_atom": -1.8}, {"order": "spins opposed in none of the U–U pairs at 4.02 Å, half at 6.69 Å and all at 8.66 Å", "energy_meV_per_magnetic_atom": -1.1}, {"order": "parallel spins", "energy_meV_per_magnetic_atom": 0}]}, "ground_state": {"method": "r²SCAN", "program": "dft", "energy_above_hull_meV_per_atom": 56}, "notes_on_the_results": {"notes": ["By their coarse meshes of k-points, the list's energies can be several meV off.", "Started from a learned potential's guess instead, DFT relaxes the crystal into another form, with space group Cmc2_1 and 25.72 Å³ per atom, which is 12 meV per atom lower, and which the energy above the hull doesn't count. That form is antiferromagnetic, with moments of up to 1.21 μB within atomic spheres.", "Spins are opposed in all of the U–U pairs at 4.02 Å. The spins form (110) layers 1.8 to 2.1 Å apart, two up and two down.", "This is the lowest state found from eight collinear starts. The list's distances and energies, per U, are from rougher runs with fewer k-points, on the structure relaxed from parallel spins. With the full k-points, and relaxed only where that promised a gain, this state lies 4.5 meV per U below parallel spins. Relaxing this order promised next to no gain, so its structure is the one to which the parallel start relaxed. The list leaves out further states, from −0.9 up.", "The ground state's band edges weren't searched for again with spin–orbit coupling, so its gap with that may be too wide."]}}